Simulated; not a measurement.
{"material": "YZn₁₂ on Si(111)", "family": "metallic compounds on silicon and germanium", "design": {"semiconductor": "Si", "face": "(111)", "contact": "YZn12"}, "name": "YZn₁₂ on Si(111)", "semiconductor": "Si", "semiconductor_face": "(111)", "contact": "YZn12", "contact_structure": "relaxed from COD 1527707", "contact_space_group": "I4/mmm", "spin": "none, so any magnetic order is left out", "terminating_element": null, "segregated_element": null, "method": "Periodic cells of alternating semiconductor and contact, each with two interfaces and its own orientation of the contact, which takes the strain. The learned potential PET-MAD chose each cell's endings and arrangement. Our DFT code then relaxed all but the semiconductor's middle in r²SCAN (PAW, 480 eV). A barrier joins r²SCAN's Fermi level to the bulk's HSE06 band edges through the electrostatic potential in that middle, with spin–orbit coupling in the valence edge. It and the interface energy are means of the cell's two interfaces. The interface energy is against the bulk semiconductor and the strained contact, whose strain energy is the learned potential's, at the chemical potentials given, which are in the middle of any range that is left free, and against the pure element for any added atoms. That with no reservoir has each cell at the potentials that favour it least, of those that the two crystals allow. A relaxation has settled once its forces are under 0.12 eV/Å and the next step promises under 0.03 eV, or once they are under 0.35 eV/Å and two steps have gained under 0.03 eV.", "check_against_measurements": {"summary": "This method failed its comparison with measurements on such contacts. Against published barriers of 12 compound contacts on Si and Ge, half of them sputtered nitrides and most with one reading, it was 0.30 eV off (root mean square). The difference between two contacts was 0.36 eV off, which is worse than the 0.26 eV of predicting none, and had the right sign in only 7 of 18 pairs that differ by 0.2 eV or more. Three of the nitrides, including the worst miss, had an amorphous layer at the interface, which the calculation lacks, but it fails without them too. SiGe and interface energies are unchecked. So these values are this method's, and aren't known to be a real contact's.", "properties": {}}, "notes": ["every interface is clean and at 0 K; the search lets the outer 3 to 4 Å of each crystal mix, which for a reactive metal can take up most or all of the contact, as that may be only 11 Å thick", "the search is short and can miss the lowest arrangement, and the barriers have no image lowering or band bending", "the k-mesh is shifted to leave out the zone's centre, so states at a band's very edge aren't sampled; a negative barrier means that the Fermi level lies in the band, and its size is rough", "VASP supplied the band edges' small steps from the k-mesh to the true extrema, and the spin–orbit shift"], "electron_barrier_eV": 0.46, "hole_barrier_eV": 0.66, "hse06_band_gap_eV": 1.12, "interface_energy_J_per_m2": 0.81, "interface_energy_with_no_reservoir_J_per_m2": 1.14, "values_are": "means over the cells", "cells_without_a_result": 0, "barrier_standard_error_eV": 0.07, "barrier_standard_error_is": "from the 0.14 eV by which such a contact's cells usually scatter", "chemical_potentials_against_the_elements_eV": {"Si": 0.0, "Y": -1.42, "Zn": -0.12}, "cells": [{"contact_face": "(211)", "contact_strains_percent": [3.1, -1.6], "area_angstrom2": 64.1, "formula": "Si80Y7Zn52", "electron_barrier_eV": 0.4, "hole_barrier_eV": 0.72, "interface_energy_J_per_m2": 0.69, "k_mesh": [4, 4, 1], "largest_force_eV_per_angstrom": 0.055, "relaxation_settled": true, "thickest_mixed_layer_angstrom": 0.0, "contact_atoms": 59, "contact_atoms_over_3.6_angstrom_from_the_semiconductors": 43, "structure_from_the_learned_potential": {"lattice_angstrom": [[0.0, 6.662, 0.0], [-9.616, -3.331, 0.0], [0.799, 2.233, 39.838]], "species": ["Zn", "Zn", "Zn", "Zn", "Zn", "Zn", "Zn", "Zn", "Zn", "Zn", "Zn", "Zn", "Zn", "Zn", "Y", "Y", "Si", "Si", "Si", "Si", "Si", "Si", "Si", "Si", "Si", "Si", "Si", "Si", "Si", "Si", "Si", "Si", "Si", "Si", "Si", "Si", "Si", "Si", "Si", "Si", "Si", "Si", "Si", "Si", "Si", "Si", "Si", "Si", "Si", "Si", "Si", "Si", "Si", "Si", "Si", "Si", "Si", "Si", "Si", "Si", "Si", "Si", "Si", "Si", "Si", "Si", "Si", "Si", "Si", "Si", "Si", "Si", "Si", "Si", "Si", "Si", "Si", "Si", "Si", "Si", "Si", "Si", "Si", "Si", "Si", "Si", "Si", "Si", "Si", "Si", "Si", "Si", "Si", "Si", "Si", "Si", "Y", "Y", "Zn", "Zn", "Zn", "Zn", "Zn", "Zn", "Zn", "Zn", "Zn", "Zn", "Zn", "Zn", "Zn", "Y", "Zn", "Zn", "Zn", "Zn", "Zn", "Zn", "Zn", "Zn", "Zn", "Zn", "Zn", "Zn", "Zn", "Y", "Zn", "Zn", "Zn", "Zn", "Zn", "Zn", "Zn", "Zn", "Zn", "Zn", "Zn", "Zn", "Y"], "cartesian_positions_angstrom": [[-6.019, 4.347, -16.895], [-8.251, 3.261, -16.456], [-0.686, 1.756, -16.051], [-9.059, 0.901, -15.971], [-3.92, 2.981, -15.828], [-7.86, -1.221, -15.263], [-1.854, 4.294, -15.205], [-3.135, 0.052, -15.111], [-5.976, -0.632, -13.849], [-6.342, 3.556, -14.519], [-7.498, 1.374, -13.917], [-4.814, 1.594, -13.814], [-2.313, 2.034, -13.922], [-0.052, 3.118, -13.722], [-0.221, 6.502, -13.68], [-3.712, 4.52, -13.03], [-7.686, 2.184, -11.556], [-5.807, -1.059, -11.412], [-3.853, 2.124, -11.461], [0.002, 2.248, -11.469], [-1.82, 5.595, -11.334], [-5.778, 3.326, -10.678], [-7.718, 0.023, -10.584], [-9.524, 3.364, -10.594], [-1.918, 3.325, -10.602], [-3.818, -0.035, -10.551], [-5.763, 3.33, -8.294], [-7.688, 0.007, -8.235], [-9.585, 3.344, -8.234], [-1.942, 3.329, -8.245], [-3.843, -0.01, -8.208], [-7.666, -2.214, -7.46], [-9.621, 1.109, -7.47], [-5.766, 1.122, -7.462], [-1.914, 1.11, -7.463], [-3.856, 4.43, -7.459], [-7.693, -2.221, -5.104], [-3.846, 4.442, -5.104], [-5.77, 1.11, -5.104], [0.0, 4.442, -5.104], [-1.923, 1.11, -5.104], [-5.77, -1.11, -4.318], [-1.923, 5.552, -4.318], [-3.846, 2.221, -4.318], [-7.693, 2.221, -4.318], [0.0, 2.221, -4.318], [-5.77, -1.11, -1.963], [-1.923, 5.552, -1.963], [-3.846, 2.221, -1.963], [-7.693, 2.221, -1.963], [0.0, 2.221, -1.963], [-3.846, 0.0, -1.178], [0.0, 6.662, -1.178], [-1.923, 3.331, -1.178], [-5.77, 3.331, -1.178], [-7.693, 0.0, -1.178], [-3.846, 0.0, 1.178], [0.0, 6.662, 1.178], [-1.923, 3.331, 1.178], [-5.77, 3.331, 1.178], [-7.693, 0.0, 1.178], [-1.923, 1.11, 1.963], [-7.693, -2.221, 1.963], [0.0, 4.442, 1.963], [-3.846, 4.442, 1.963], [-5.77, 1.11, 1.963], [-1.923, 1.11, 4.318], [-7.693, -2.221, 4.318], [0.0, 4.442, 4.318], [-3.846, 4.442, 4.318], [-5.77, 1.11, 4.318], [0.0, 2.221, 5.104], [-5.77, -1.11, 5.104], [-7.693, 2.221, 5.104], [-1.923, 5.552, 5.104], [-3.846, 2.221, 5.104], [-9.606, -1.101, 7.46], [-1.933, 5.552, 7.465], [-7.696, 2.21, 7.461], [-5.799, -1.116, 7.46], [-3.839, 2.221, 7.47], [-9.619, -3.323, 8.212], [-3.878, -0.012, 8.236], [-5.772, 3.322, 8.23], [-1.902, 3.333, 8.248], [-7.702, 0.004, 8.296], [-0.034, 0.03, 10.557], [-5.741, 3.303, 10.576], [-3.94, -0.032, 10.598], [-1.93, 3.335, 10.609], [-7.691, 0.01, 10.681], [-2.027, 1.068, 11.339], [-7.652, -2.273, 11.385], [-3.852, 4.415, 11.468], [-0.004, 4.534, 11.473], [-5.782, 1.147, 11.555], [-0.122, 2.117, 13.05], [-3.633, 0.155, 13.678], [-3.809, 3.546, 13.718], [-1.529, 4.617, 13.878], [-8.651, 1.778, 13.826], [-7.424, 3.987, 13.806], [-5.967, 1.952, 13.915], [-7.13, -0.211, 14.534], [-0.769, -0.078, 15.133], [-1.997, 2.37, 15.198], [-5.593, 4.564, 15.279], [-9.558, 0.372, 15.827], [-3.136, 4.911, 16.033], [-4.409, 2.431, 15.968], [-5.221, 0.077, 16.465], [-7.473, 2.339, 16.707], [-7.456, -1.008, 16.896], [-2.693, 0.638, 16.926], [-0.182, 1.321, 17.087], [-0.934, 5.541, 17.59], [-2.34, 3.16, 17.755], [-5.398, 4.225, 17.886], [-9.326, 0.087, 18.409], [-4.6, 1.62, 18.376], [-3.605, -0.888, 18.786], [-6.842, 0.369, 19.189], [-8.006, -2.087, 19.046], [-8.85, 2.209, 19.755], [-6.338, 2.785, 19.92], [-1.526, 1.122, 19.92], [-1.53, 4.447, 19.923], [-3.828, 3.365, 20.083], [-4.666, 0.997, 20.796], [-5.833, -1.456, 20.644], [-9.065, -0.202, 21.057], [-3.35, 5.483, 21.431], [-8.077, 3.952, 21.463], [-7.268, 1.347, 21.956], [-0.717, 5.741, 22.081], [-2.126, 3.361, 22.267], [-2.875, 0.923, 22.741], [-0.366, 1.601, 22.919], [-5.197, 3.244, 23.126]]}, "structure_relaxed_in_r2scan": {"lattice_angstrom": [[0.0, 6.662, 0.0], [-9.616, -3.331, 0.0], [0.826, 2.203, 39.916]], "species": ["Zn", "Zn", "Zn", "Zn", "Zn", "Zn", "Zn", "Zn", "Zn", "Zn", "Zn", "Zn", "Zn", "Zn", "Y", "Y", "Si", "Si", "Si", "Si", "Si", "Si", "Si", "Si", "Si", "Si", "Si", "Si", "Si", "Si", "Si", "Si", "Si", "Si", "Si", "Si", "Si", "Si", "Si", "Si", "Si", "Si", "Si", "Si", "Si", "Si", "Si", "Si", "Si", "Si", "Si", "Si", "Si", "Si", "Si", "Si", "Si", "Si", "Si", "Si", "Si", "Si", "Si", "Si", "Si", "Si", "Si", "Si", "Si", "Si", "Si", "Si", "Si", "Si", "Si", "Si", "Si", "Si", "Si", "Si", "Si", "Si", "Si", "Si", "Si", "Si", "Si", "Si", "Si", "Si", "Si", "Si", "Si", "Si", "Si", "Si", "Y", "Y", "Zn", "Zn", "Zn", "Zn", "Zn", "Zn", "Zn", "Zn", "Zn", "Zn", "Zn", "Zn", "Zn", "Y", "Zn", "Zn", "Zn", "Zn", "Zn", "Zn", "Zn", "Zn", "Zn", "Zn", "Zn", "Zn", "Zn", "Y", "Zn", "Zn", "Zn", "Zn", "Zn", "Zn", "Zn", "Zn", "Zn", "Zn", "Zn", "Zn", "Y"], "cartesian_positions_angstrom": [[-6.032, 4.32, -16.93], [-8.233, 3.242, -16.395], [-0.663, 1.771, -16.071], [-9.072, 0.918, -15.982], [-3.95, 3.051, -15.83], [-7.839, -1.178, -15.298], [-1.865, 4.346, -15.179], [-3.18, 0.035, -15.14], [-5.973, -0.633, -13.85], [-6.343, 3.566, -14.541], [-7.491, 1.381, -13.941], [-4.829, 1.618, -13.838], [-2.323, 2.044, -14.028], [-0.056, 3.118, -13.712], [-0.222, 6.522, -13.677], [-3.704, 4.51, -12.986], [-7.68, 2.17, -11.568], [-5.809, -1.07, -11.397], [-3.861, 2.117, -11.464], [0.009, 2.234, -11.46], [-1.809, 5.583, -11.311], [-5.788, 3.313, -10.672], [-7.722, 0.018, -10.58], [-9.507, 3.353, -10.582], [-1.911, 3.3, -10.6], [-3.816, -0.047, -10.548], [-5.77, 3.327, -8.29], [-7.687, 0.001, -8.232], [-9.584, 3.336, -8.226], [-1.943, 3.324, -8.246], [-3.847, -0.006, -8.209], [-7.668, -2.219, -7.455], [-9.62, 1.101, -7.468], [-5.77, 1.119, -7.458], [-1.912, 1.104, -7.461], [-3.859, 4.427, -7.46], [-7.693, -2.221, -5.104], [-3.846, 4.442, -5.104], [-5.77, 1.11, -5.104], [0.0, 4.442, -5.104], [-1.923, 1.11, -5.104], [-5.77, -1.11, -4.318], [-1.923, 5.552, -4.318], [-3.846, 2.221, -4.318], [-7.693, 2.221, -4.318], [0.0, 2.221, -4.318], [-5.77, -1.11, -1.963], [-1.923, 5.552, -1.963], [-3.846, 2.221, -1.963], [-7.693, 2.221, -1.963], [0.0, 2.221, -1.963], [-3.846, 0.0, -1.178], [0.0, 6.662, -1.178], [-1.923, 3.331, -1.178], [-5.77, 3.331, -1.178], [-7.693, 0.0, -1.178], [-3.846, 0.0, 1.178], [0.0, 6.662, 1.178], [-1.923, 3.331, 1.178], [-5.77, 3.331, 1.178], [-7.693, 0.0, 1.178], [-1.923, 1.11, 1.963], [-7.693, -2.221, 1.963], [0.0, 4.442, 1.963], [-3.846, 4.442, 1.963], [-5.77, 1.11, 1.963], [-1.923, 1.11, 4.318], [-7.693, -2.221, 4.318], [0.0, 4.442, 4.318], [-3.846, 4.442, 4.318], [-5.77, 1.11, 4.318], [0.0, 2.221, 5.104], [-5.77, -1.11, 5.104], [-7.693, 2.221, 5.104], [-1.923, 5.552, 5.104], [-3.846, 2.221, 5.104], [-9.605, -1.095, 7.458], [-1.934, 5.558, 7.459], [-7.694, 2.214, 7.455], [-5.796, -1.111, 7.454], [-3.843, 2.229, 7.464], [-9.616, -3.324, 8.204], [-3.878, -0.006, 8.221], [-5.775, 3.329, 8.223], [-1.906, 3.338, 8.24], [-7.694, 0.005, 8.284], [-0.034, 0.044, 10.541], [-5.74, 3.312, 10.568], [-3.954, -0.019, 10.574], [-1.938, 3.36, 10.591], [-7.681, 0.021, 10.663], [-2.036, 1.083, 11.307], [-7.655, -2.259, 11.373], [-3.857, 4.43, 11.447], [0.005, 4.542, 11.461], [-5.786, 1.161, 11.556], [-0.132, 2.135, 12.993], [-3.633, 0.152, 13.659], [-3.818, 3.557, 13.698], [-1.532, 4.618, 13.95], [-8.638, 1.74, 13.829], [-7.447, 3.977, 13.812], [-5.974, 1.947, 13.926], [-7.134, -0.222, 14.526], [-0.718, -0.059, 15.133], [-1.994, 2.337, 15.155], [-5.622, 4.54, 15.295], [-9.541, 0.32, 15.811], [-3.168, 4.909, 16.031], [-4.401, 2.438, 15.964], [-5.248, 0.118, 16.376], [-7.486, 2.324, 16.728], [-7.45, -0.958, 16.911], [-2.713, 0.635, 16.921], [-0.178, 1.302, 17.135], [-0.968, 5.556, 17.621], [-2.318, 3.122, 17.757], [-5.42, 4.211, 17.91], [-9.332, 0.101, 18.4], [-4.624, 1.565, 18.393], [-3.559, -0.939, 18.778], [-6.885, 0.363, 19.229], [-7.981, -2.121, 19.026], [-8.85, 2.219, 19.788], [-6.333, 2.781, 19.944], [-1.521, 1.116, 19.94], [-1.524, 4.447, 19.944], [-3.813, 3.345, 20.094], [-4.686, 1.019, 20.858], [-5.777, -1.46, 20.652], [-9.108, -0.156, 21.111], [-3.33, 5.459, 21.492], [-8.036, 4.0, 21.494], [-7.238, 1.35, 21.984], [-0.722, 5.769, 22.13], [-2.073, 3.341, 22.28], [-2.864, 0.936, 22.729], [-0.331, 1.591, 22.969], [-5.172, 3.243, 23.156]]}}, {"contact_face": "(100)", "contact_strains_percent": [0.8, -0.9], "area_angstrom2": 89.7, "formula": "Si112Y10Zn77", "electron_barrier_eV": 0.35, "hole_barrier_eV": 0.76, "interface_energy_J_per_m2": 0.8, "k_mesh": [4, 4, 1], "largest_force_eV_per_angstrom": 0.1, "relaxation_settled": true, "thickest_mixed_layer_angstrom": 0.0, "contact_atoms": 87, "contact_atoms_over_3.6_angstrom_from_the_semiconductors": 66, "structure_from_the_learned_potential": {"lattice_angstrom": [[-1.923, 9.993, 0.0], [-7.693, -6.662, 0.0], [2.788, 3.448, 40.405]], "species": ["Zn", "Zn", "Zn", "Zn", "Zn", "Zn", "Zn", "Zn", "Zn", "Zn", "Zn", "Zn", "Zn", "Zn", "Zn", "Zn", "Zn", "Zn", "Y", "Y", "Zn", "Zn", "Zn", "Zn", "Y", "Si", "Si", "Si", "Si", "Si", "Si", "Si", "Si", "Si", "Si", "Si", "Si", "Si", "Si", "Si", "Si", "Si", "Si", "Si", "Si", "Si", "Si", "Si", "Si", "Si", "Si", "Si", "Si", "Si", "Si", "Si", "Si", "Si", "Si", "Si", "Si", "Si", "Si", "Si", "Si", "Si", "Si", "Si", "Si", "Si", "Si", "Si", "Si", "Si", "Si", "Si", "Si", "Si", "Si", "Si", "Si", "Si", "Si", "Si", "Si", "Si", "Si", "Si", "Si", "Si", "Si", "Si", "Si", "Si", "Si", "Si", "Si", "Si", "Si", "Si", "Si", "Si", "Si", "Si", "Si", "Si", "Si", "Si", "Si", "Si", "Si", "Si", "Si", "Si", "Si", "Si", "Si", "Si", "Si", "Si", "Si", "Si", "Si", "Si", "Si", "Si", "Si", "Si", "Si", "Si", "Si", "Si", "Si", "Si", "Si", "Si", "Si", "Y", "Zn", "Zn", "Zn", "Zn", "Y", "Zn", "Y", "Zn", "Zn", "Zn", "Zn", "Zn", "Zn", "Zn", "Zn", "Zn", "Zn", "Zn", "Zn", "Zn", "Zn", "Zn", "Zn", "Zn", "Zn", "Zn", "Zn", "Zn", "Zn", "Zn", "Zn", "Y", "Y", "Zn", "Zn", "Zn", "Zn", "Zn", "Zn", "Zn", "Zn", "Zn", "Zn", "Zn", "Zn", "Zn", "Zn", "Zn", "Zn", "Zn", "Zn", "Zn", "Zn", "Zn", "Zn", "Zn", "Zn", "Y", "Y", "Zn", "Zn"], "cartesian_positions_angstrom": [[-2.975, 0.033, -16.717], [-4.036, 5.055, -16.697], [-8.318, 4.265, -16.327], [-7.383, -0.771, -16.105], [-4.912, -1.57, -15.878], [-5.446, 0.923, -15.795], [-2.136, 6.735, -15.756], [-1.619, 4.192, -15.746], [-6.449, 5.876, -15.747], [-1.048, 1.714, -15.675], [-2.428, 9.288, -15.632], [-3.516, 2.543, -15.668], [-6.008, 3.409, -15.596], [-4.504, 7.559, -15.437], [-6.788, -3.072, -14.901], [-7.888, 1.486, -14.488], [-6.157, -0.563, -13.758], [-8.688, -1.012, -13.678], [-3.179, 0.134, -13.665], [-3.972, 4.921, -13.642], [-2.792, 7.98, -13.542], [-4.477, -2.793, -13.55], [-1.094, 2.929, -13.496], [-5.492, 2.143, -13.498], [-7.924, 4.436, -13.288], [-7.688, 2.13, -11.588], [-3.892, 2.228, -11.5], [-5.677, -1.103, -11.476], [-5.822, 5.637, -11.437], [-1.812, -1.164, -11.412], [-1.888, 5.533, -11.409], [-7.814, -4.429, -11.341], [-5.826, 3.338, -10.654], [-7.639, -0.016, -10.628], [-3.782, -0.001, -10.604], [-5.84, -3.305, -10.608], [-9.56, 3.308, -10.595], [-3.842, 6.64, -10.583], [-2.013, 3.344, -10.541], [-5.779, 3.341, -8.273], [-7.674, 0.007, -8.261], [-3.812, 0.006, -8.244], [-5.782, -3.33, -8.244], [-9.573, 3.33, -8.238], [-3.843, 6.64, -8.226], [-1.943, 3.33, -8.2], [-5.754, 1.119, -7.476], [-3.846, -2.226, -7.472], [-1.91, 7.766, -7.468], [-7.697, -2.212, -7.464], [-1.892, 1.104, -7.458], [-7.676, 4.449, -7.454], [-3.864, 4.429, -7.446], [-7.693, -2.221, -5.104], [-1.923, 7.773, -5.104], [-5.77, 1.11, -5.104], [-7.693, 4.442, -5.104], [-1.923, 1.11, -5.104], [-3.846, 4.442, -5.104], [-3.846, -2.221, -5.104], [-5.77, -1.11, -4.318], [-7.693, 2.221, -4.318], [-3.846, 2.221, -4.318], [-5.77, 5.552, -4.318], [-7.693, -4.442, -4.318], [-1.923, 5.552, -4.318], [-1.923, -1.11, -4.318], [-5.77, -1.11, -1.963], [-7.693, 2.221, -1.963], [-3.846, 2.221, -1.963], [-5.77, 5.552, -1.963], [-7.693, -4.442, -1.963], [-1.923, 5.552, -1.963], [-1.923, -1.11, -1.963], [-3.846, 0.0, -1.178], [-5.77, 3.331, -1.178], [-1.923, 3.331, -1.178], [-3.846, 6.662, -1.178], [-5.77, -3.331, -1.178], [-7.693, 0.0, -1.178], [-1.923, 9.993, -1.178], [-3.846, 0.0, 1.178], [-5.77, 3.331, 1.178], [-1.923, 3.331, 1.178], [-3.846, 6.662, 1.178], [-5.77, -3.331, 1.178], [-7.693, 0.0, 1.178], [-1.923, 9.993, 1.178], [-1.923, 1.11, 1.963], [-3.846, 4.442, 1.963], [-7.693, -2.221, 1.963], [-1.923, 7.773, 1.963], [-3.846, -2.221, 1.963], [-5.77, 1.11, 1.963], [-7.693, 4.442, 1.963], [-1.923, 1.11, 4.318], [-3.846, 4.442, 4.318], [-7.693, -2.221, 4.318], [-1.923, 7.773, 4.318], [-3.846, -2.221, 4.318], [-5.77, 1.11, 4.318], [-7.693, 4.442, 4.318], [-7.693, -4.442, 5.104], [-1.923, 5.552, 5.104], [-5.77, -1.11, 5.104], [-7.693, 2.221, 5.104], [-1.923, -1.11, 5.104], [-3.846, 2.221, 5.104], [-5.77, 5.552, 5.104], [-7.695, -4.441, 7.444], [-5.763, 5.531, 7.442], [-7.704, 2.221, 7.457], [-5.785, -1.094, 7.463], [-1.938, 5.549, 7.466], [-3.846, 2.212, 7.479], [-1.937, -1.13, 7.481], [-5.757, -3.33, 8.163], [-9.626, 3.337, 8.226], [-1.914, 3.332, 8.239], [-5.777, 3.319, 8.243], [-7.722, 0.007, 8.249], [-3.866, 6.634, 8.265], [-3.858, -0.01, 8.29], [-5.69, -3.342, 10.485], [-7.701, -6.598, 10.57], [-1.861, 3.299, 10.602], [-5.792, 3.313, 10.61], [-7.726, 0.019, 10.619], [-3.871, 6.655, 10.644], [-3.868, -0.014, 10.675], [-7.57, -2.263, 11.319], [-3.823, 4.34, 11.394], [-7.69, 4.483, 11.407], [-1.982, 7.889, 11.414], [-5.826, 1.106, 11.517], [-1.938, 1.109, 11.503], [-3.889, -2.237, 11.58], [-1.769, 5.592, 13.022], [-6.122, -2.408, 13.417], [-3.397, 8.14, 13.52], [-3.223, 2.963, 13.599], [-5.968, 2.429, 13.672], [-5.338, 5.524, 13.658], [-6.892, 0.074, 13.752], [-3.938, -0.04, 13.73], [-6.305, -5.36, 13.729], [-1.084, 0.778, 13.745], [-8.72, 1.777, 14.731], [-8.091, -3.448, 14.747], [-3.094, 6.789, 15.638], [-4.567, 2.8, 15.746], [-6.988, 3.58, 15.745], [-2.542, 4.344, 15.725], [-5.974, -1.412, 15.768], [-3.591, -2.317, 15.806], [-5.612, -3.881, 15.754], [-1.621, -0.708, 15.836], [-2.262, 1.794, 15.873], [-6.412, 1.115, 16.018], [-8.384, -0.604, 16.081], [-7.469, -5.652, 16.159], [-5.061, 5.276, 16.766], [-4.041, 0.081, 16.845], [-4.877, -2.559, 18.08], [-5.833, 2.607, 18.064], [-7.509, 4.758, 18.024], [-6.533, -0.317, 18.05], [-4.219, 7.866, 18.049], [-3.272, 2.982, 18.012], [-8.875, 1.885, 18.05], [-7.924, -3.14, 18.038], [-2.585, 5.678, 17.974], [-1.638, 0.633, 18.054], [-5.047, 5.197, 19.331], [-4.088, 0.187, 19.351], [-8.4, -0.624, 19.918], [-7.456, -5.633, 19.977], [-1.685, -0.648, 20.238], [-2.617, 4.366, 20.188], [-3.116, 6.85, 20.21], [-2.154, 1.86, 20.226], [-6.985, 3.539, 20.252], [-5.997, -1.466, 20.252], [-6.489, 1.042, 20.23], [-5.524, -3.969, 20.245], [-3.596, -2.313, 20.606], [-4.562, 2.709, 20.478], [-8.898, 1.857, 21.152], [-7.918, -3.127, 21.135], [-0.998, 0.747, 22.454], [-2.001, 5.796, 22.41], [-3.583, 8.019, 22.429], [-2.68, 3.102, 22.376], [-8.105, 4.633, 22.492], [-7.142, -0.413, 22.426], [-5.044, 5.153, 22.444], [-4.093, 0.245, 22.374], [-6.487, 2.326, 22.44], [-5.538, -2.686, 22.453]]}, "structure_relaxed_in_r2scan": {"lattice_angstrom": [[-1.923, 9.993, 0.0], [-7.693, -6.662, 0.0], [2.786, 3.511, 40.403]], "species": ["Zn", "Zn", "Zn", "Zn", "Zn", "Zn", "Zn", "Zn", "Zn", "Zn", "Zn", "Zn", "Zn", "Zn", "Zn", "Zn", "Zn", "Zn", "Y", "Y", "Zn", "Zn", "Zn", "Zn", "Y", "Si", "Si", "Si", "Si", "Si", "Si", "Si", "Si", "Si", "Si", "Si", "Si", "Si", "Si", "Si", "Si", "Si", "Si", "Si", "Si", "Si", "Si", "Si", "Si", "Si", "Si", "Si", "Si", "Si", "Si", "Si", "Si", "Si", "Si", "Si", "Si", "Si", "Si", "Si", "Si", "Si", "Si", "Si", "Si", "Si", "Si", "Si", "Si", "Si", "Si", "Si", "Si", "Si", "Si", "Si", "Si", "Si", "Si", "Si", "Si", "Si", "Si", "Si", "Si", "Si", "Si", "Si", "Si", "Si", "Si", "Si", "Si", "Si", "Si", "Si", "Si", "Si", "Si", "Si", "Si", "Si", "Si", "Si", "Si", "Si", "Si", "Si", "Si", "Si", "Si", "Si", "Si", "Si", "Si", "Si", "Si", "Si", "Si", "Si", "Si", "Si", "Si", "Si", "Si", "Si", "Si", "Si", "Si", "Si", "Si", "Si", "Si", "Y", "Zn", "Zn", "Zn", "Zn", "Y", "Zn", "Y", "Zn", "Zn", "Zn", "Zn", "Zn", "Zn", "Zn", "Zn", "Zn", "Zn", "Zn", "Zn", "Zn", "Zn", "Zn", "Zn", "Zn", "Zn", "Zn", "Zn", "Zn", "Zn", "Zn", "Zn", "Y", "Y", "Zn", "Zn", "Zn", "Zn", "Zn", "Zn", "Zn", "Zn", "Zn", "Zn", "Zn", "Zn", "Zn", "Zn", "Zn", "Zn", "Zn", "Zn", "Zn", "Zn", "Zn", "Zn", "Zn", "Zn", "Y", "Y", "Zn", "Zn"], "cartesian_positions_angstrom": [[-2.998, 0.034, -16.733], [-4.037, 5.04, -16.712], [-8.322, 4.221, -16.402], [-7.381, -0.815, -16.156], [-4.912, -1.59, -15.85], [-5.455, 0.894, -15.803], [-2.14, 6.692, -15.76], [-1.626, 4.178, -15.742], [-6.469, 5.837, -15.785], [-1.031, 1.698, -15.696], [-2.424, 9.255, -15.633], [-3.519, 2.519, -15.695], [-6.029, 3.38, -15.59], [-4.503, 7.532, -15.494], [-6.798, -3.07, -14.906], [-7.913, 1.392, -14.49], [-6.158, -0.584, -13.757], [-8.702, -1.048, -13.68], [-3.155, 0.116, -13.698], [-3.98, 4.891, -13.676], [-2.855, 7.96, -13.553], [-4.422, -2.903, -13.613], [-1.163, 2.914, -13.504], [-5.506, 2.097, -13.516], [-8.092, 4.377, -13.381], [-7.662, 2.168, -11.55], [-3.863, 2.251, -11.528], [-5.725, -1.066, -11.466], [-5.834, 5.632, -11.452], [-1.801, -1.16, -11.387], [-1.886, 5.553, -11.403], [-7.817, -4.405, -11.339], [-5.794, 3.344, -10.652], [-7.656, 0.016, -10.601], [-3.788, 0.004, -10.629], [-5.833, -3.278, -10.621], [-9.552, 3.327, -10.588], [-3.844, 6.64, -10.578], [-2.006, 3.368, -10.529], [-5.768, 3.35, -8.265], [-7.68, 0.029, -8.248], [-3.809, 0.017, -8.262], [-5.78, -3.313, -8.255], [-9.569, 3.345, -8.234], [-3.843, 6.652, -8.224], [-1.938, 3.344, -8.191], [-5.749, 1.126, -7.474], [-3.844, -2.211, -7.475], [-1.914, 7.782, -7.46], [-7.693, -2.197, -7.461], [-1.892, 1.114, -7.459], [-7.67, 4.463, -7.453], [-3.858, 4.443, -7.439], [-7.693, -2.221, -5.104], [-1.923, 7.773, -5.104], [-5.77, 1.11, -5.104], [-7.693, 4.442, -5.104], [-1.923, 1.11, -5.104], [-3.846, 4.442, -5.104], [-3.846, -2.221, -5.104], [-5.77, -1.11, -4.318], [-7.693, 2.221, -4.318], [-3.846, 2.221, -4.318], [-5.77, 5.552, -4.318], [-7.693, -4.442, -4.318], [-1.923, 5.552, -4.318], [-1.923, -1.11, -4.318], [-5.77, -1.11, -1.963], [-7.693, 2.221, -1.963], [-3.846, 2.221, -1.963], [-5.77, 5.552, -1.963], [-7.693, -4.442, -1.963], [-1.923, 5.552, -1.963], [-1.923, -1.11, -1.963], [-3.846, 0.0, -1.178], [-5.77, 3.331, -1.178], [-1.923, 3.331, -1.178], [-3.846, 6.662, -1.178], [-5.77, -3.331, -1.178], [-7.693, 0.0, -1.178], [-1.923, 9.993, -1.178], [-3.846, 0.0, 1.178], [-5.77, 3.331, 1.178], [-1.923, 3.331, 1.178], [-3.846, 6.662, 1.178], [-5.77, -3.331, 1.178], [-7.693, 0.0, 1.178], [-1.923, 9.993, 1.178], [-1.923, 1.11, 1.963], [-3.846, 4.442, 1.963], [-7.693, -2.221, 1.963], [-1.923, 7.773, 1.963], [-3.846, -2.221, 1.963], [-5.77, 1.11, 1.963], [-7.693, 4.442, 1.963], [-1.923, 1.11, 4.318], [-3.846, 4.442, 4.318], [-7.693, -2.221, 4.318], [-1.923, 7.773, 4.318], [-3.846, -2.221, 4.318], [-5.77, 1.11, 4.318], [-7.693, 4.442, 4.318], [-7.693, -4.442, 5.104], [-1.923, 5.552, 5.104], [-5.77, -1.11, 5.104], [-7.693, 2.221, 5.104], [-1.923, -1.11, 5.104], [-3.846, 2.221, 5.104], [-5.77, 5.552, 5.104], [-7.703, -4.446, 7.447], [-5.776, 5.537, 7.441], [-7.703, 2.213, 7.459], [-5.79, -1.09, 7.464], [-1.942, 5.549, 7.467], [-3.848, 2.216, 7.48], [-1.939, -1.124, 7.477], [-5.771, -3.325, 8.169], [-9.623, 3.328, 8.228], [-1.915, 3.331, 8.253], [-5.779, 3.324, 8.244], [-7.728, 0.003, 8.269], [-3.874, 6.637, 8.253], [-3.86, -0.008, 8.289], [-5.694, -3.34, 10.497], [-7.693, -6.6, 10.57], [-1.854, 3.286, 10.617], [-5.792, 3.308, 10.611], [-7.722, 0.024, 10.64], [-3.884, 6.652, 10.624], [-3.853, -0.014, 10.672], [-7.562, -2.261, 11.374], [-3.817, 4.343, 11.383], [-7.684, 4.478, 11.414], [-2.005, 7.879, 11.393], [-5.813, 1.104, 11.517], [-1.915, 1.103, 11.517], [-3.881, -2.24, 11.581], [-1.797, 5.607, 12.987], [-5.981, -2.461, 13.435], [-3.394, 8.158, 13.522], [-3.212, 2.97, 13.617], [-5.938, 2.378, 13.694], [-5.308, 5.477, 13.686], [-6.866, 0.013, 13.761], [-3.925, -0.019, 13.722], [-6.297, -5.302, 13.728], [-1.066, 0.797, 13.769], [-8.717, 1.75, 14.803], [-8.064, -3.399, 14.819], [-3.09, 6.8, 15.637], [-4.568, 2.789, 15.763], [-6.994, 3.578, 15.748], [-2.569, 4.351, 15.697], [-5.972, -1.439, 15.799], [-3.581, -2.307, 15.786], [-5.589, -3.889, 15.756], [-1.608, -0.705, 15.838], [-2.256, 1.789, 15.869], [-6.423, 1.11, 16.005], [-8.38, -0.628, 16.088], [-7.459, -5.639, 16.179], [-5.062, 5.278, 16.776], [-4.043, 0.103, 16.844], [-4.851, -2.592, 18.072], [-5.824, 2.586, 18.07], [-7.497, 4.768, 18.018], [-6.503, -0.292, 18.042], [-4.216, 7.871, 18.035], [-3.258, 2.984, 18.021], [-8.876, 1.884, 18.031], [-7.916, -3.14, 18.024], [-2.598, 5.646, 17.964], [-1.641, 0.61, 18.048], [-5.049, 5.249, 19.326], [-4.081, 0.181, 19.351], [-8.394, -0.628, 19.898], [-7.451, -5.639, 19.96], [-1.686, -0.646, 20.229], [-2.618, 4.376, 20.193], [-3.114, 6.854, 20.195], [-2.147, 1.864, 20.229], [-6.976, 3.55, 20.254], [-5.996, -1.471, 20.24], [-6.492, 1.04, 20.223], [-5.528, -3.965, 20.241], [-3.596, -2.311, 20.616], [-4.564, 2.717, 20.475], [-8.891, 1.826, 21.132], [-7.916, -3.14, 21.123], [-1.004, 0.758, 22.452], [-1.987, 5.813, 22.398], [-3.56, 8.051, 22.418], [-2.665, 3.122, 22.379], [-8.12, 4.651, 22.487], [-7.141, -0.391, 22.431], [-5.049, 5.157, 22.444], [-4.099, 0.252, 22.368], [-6.491, 2.314, 22.425], [-5.573, -2.699, 22.448]]}}, {"contact_face": "(110)", "contact_strains_percent": [3.7, -2.8], "area_angstrom2": 64.1, "formula": "Si80Y6Zn52", "electron_barrier_eV": 0.54, "hole_barrier_eV": 0.58, "interface_energy_J_per_m2": 0.84, "k_mesh": [4, 4, 1], "largest_force_eV_per_angstrom": 0.036, "relaxation_settled": true, "thickest_mixed_layer_angstrom": 0.0, "contact_atoms": 58, "contact_atoms_over_3.6_angstrom_from_the_semiconductors": 46, "structure_from_the_learned_potential": {"lattice_angstrom": [[0.0, 6.662, 0.0], [-9.616, -3.331, 0.0], [2.013, -1.104, 39.595]], "species": ["Zn", "Zn", "Zn", "Zn", "Zn", "Zn", "Zn", "Zn", "Zn", "Zn", "Zn", "Zn", "Zn", "Zn", "Y", "Y", "Zn", "Zn", "Si", "Si", "Si", "Si", "Si", "Si", "Si", "Si", "Si", "Si", "Si", "Si", "Si", "Si", "Si", "Si", "Si", "Si", "Si", "Si", "Si", "Si", "Si", "Si", "Si", "Si", "Si", "Si", "Si", "Si", "Si", "Si", "Si", "Si", "Si", "Si", "Si", "Si", "Si", "Si", "Si", "Si", "Si", "Si", "Si", "Si", "Si", "Si", "Si", "Si", "Si", "Si", "Si", "Si", "Si", "Si", "Si", "Si", "Si", "Si", "Si", "Si", "Si", "Si", "Si", "Si", "Si", "Si", "Si", "Si", "Si", "Si", "Si", "Si", "Si", "Si", "Si", "Si", "Si", "Si", "Zn", "Zn", "Y", "Y", "Zn", "Zn", "Zn", "Zn", "Zn", "Zn", "Zn", "Zn", "Zn", "Zn", "Zn", "Zn", "Zn", "Zn", "Zn", "Zn", "Zn", "Zn", "Zn", "Zn", "Zn", "Zn", "Y", "Y", "Zn", "Zn", "Zn", "Zn", "Zn", "Zn", "Zn", "Zn", "Zn", "Zn", "Zn", "Zn"], "cartesian_positions_angstrom": [[-6.54, 2.617, -16.727], [-8.933, 1.823, -16.728], [-1.741, 4.342, -16.684], [-4.118, 3.447, -16.675], [-6.115, -1.562, -15.917], [-9.388, -0.649, -15.901], [-4.484, 0.965, -15.733], [-1.35, 0.138, -15.726], [-8.287, 3.609, -15.041], [-7.2, 0.824, -15.043], [-2.447, 2.679, -14.846], [-3.377, 5.103, -14.816], [-5.339, -0.419, -13.733], [-0.53, 1.517, -13.709], [-5.57, 3.046, -13.645], [-0.276, 4.752, -13.573], [-7.747, -1.107, -13.544], [-2.942, 0.575, -13.432], [-7.701, 2.216, -11.543], [-3.801, 2.166, -11.475], [-1.994, 5.673, -11.442], [-5.804, -1.116, -11.435], [-9.593, -1.086, -11.42], [-1.935, 3.389, -10.676], [-5.779, 3.299, -10.627], [-9.606, 3.342, -10.62], [-7.687, 0.046, -10.588], [-3.903, 0.01, -10.525], [-1.904, 3.347, -8.293], [-5.76, 3.324, -8.258], [-9.604, 3.327, -8.255], [-7.693, 0.0, -8.236], [-3.843, -0.004, -8.194], [-1.907, 1.124, -7.473], [-7.688, -2.223, -7.468], [-3.83, 4.429, -7.464], [-9.612, 1.113, -7.461], [-5.771, 1.108, -7.454], [-7.693, -2.221, -5.104], [-3.846, 4.442, -5.104], [-5.77, 1.11, -5.104], [0.0, 4.442, -5.104], [-1.923, 1.11, -5.104], [-5.77, -1.11, -4.318], [-1.923, 5.552, -4.318], [-3.846, 2.221, -4.318], [-7.693, 2.221, -4.318], [0.0, 2.221, -4.318], [-5.77, -1.11, -1.963], [-1.923, 5.552, -1.963], [-3.846, 2.221, -1.963], [-7.693, 2.221, -1.963], [0.0, 2.221, -1.963], [-3.846, 0.0, -1.178], [0.0, 6.662, -1.178], [-1.923, 3.331, -1.178], [-5.77, 3.331, -1.178], [-7.693, 0.0, -1.178], [-3.846, 0.0, 1.178], [0.0, 6.662, 1.178], [-1.923, 3.331, 1.178], [-5.77, 3.331, 1.178], [-7.693, 0.0, 1.178], [-1.923, 1.11, 1.963], [-7.693, -2.221, 1.963], [0.0, 4.442, 1.963], [-3.846, 4.442, 1.963], [-5.77, 1.11, 1.963], [-1.923, 1.11, 4.318], [-7.693, -2.221, 4.318], [0.0, 4.442, 4.318], [-3.846, 4.442, 4.318], [-5.77, 1.11, 4.318], [0.0, 2.221, 5.104], [-5.77, -1.11, 5.104], [-7.693, 2.221, 5.104], [-1.923, 5.552, 5.104], [-3.846, 2.221, 5.104], [-7.691, 2.224, 7.454], [-3.851, 2.218, 7.46], [-0.018, 2.234, 7.465], [-5.777, -1.108, 7.468], [-1.941, 5.539, 7.472], [-9.62, 3.334, 8.191], [-5.769, 3.331, 8.236], [-3.86, 0.004, 8.251], [-7.703, 0.008, 8.257], [-1.943, 3.315, 8.292], [-9.56, 3.318, 10.524], [-5.776, 3.287, 10.59], [-3.861, -0.01, 10.617], [-7.692, 0.032, 10.628], [-1.916, 3.276, 10.677], [-3.873, 4.42, 11.425], [-1.857, 0.988, 11.432], [-7.661, -2.216, 11.436], [-0.052, 4.492, 11.478], [-5.765, 1.112, 11.538], [-0.914, 6.114, 13.424], [-5.717, 4.451, 13.554], [-3.575, 1.923, 13.565], [-7.888, 0.297, 13.643], [-3.319, 5.167, 13.708], [-8.125, 3.755, 13.729], [-1.392, 3.991, 14.826], [-0.462, 1.567, 14.822], [-6.264, 2.511, 15.04], [-5.176, -0.26, 15.04], [-8.986, 2.374, 15.725], [-2.494, -0.124, 15.726], [-4.086, 3.988, 15.887], [-7.357, -1.76, 15.913], [-9.346, -0.098, 16.673], [-2.106, 2.339, 16.678], [-4.527, 1.522, 16.728], [-6.92, 0.723, 16.729], [-4.948, -0.982, 17.625], [-0.144, 0.7, 17.56], [-1.706, 4.874, 17.556], [-6.498, 3.217, 17.635], [-2.804, 0.661, 18.446], [-7.657, -0.962, 18.474], [-3.792, 3.205, 18.473], [-8.648, 1.584, 18.441], [-0.915, 2.788, 19.795], [-5.722, 1.121, 19.796], [-0.916, 6.116, 19.796], [-5.724, 4.449, 19.796], [-8.139, 3.627, 19.798], [-3.315, 5.278, 19.798], [-7.654, -0.96, 21.116], [-2.798, 0.66, 21.15], [-8.642, 1.58, 21.145], [-3.79, 3.2, 21.118], [-1.695, 4.87, 22.029], [-6.499, 3.219, 21.965], [-0.131, 0.697, 22.038], [-4.953, -0.978, 21.958]]}, "structure_relaxed_in_r2scan": {"lattice_angstrom": [[0.0, 6.662, 0.0], [-9.616, -3.331, 0.0], [1.986, -1.115, 39.659]], "species": ["Zn", "Zn", "Zn", "Zn", "Zn", "Zn", "Zn", "Zn", "Zn", "Zn", "Zn", "Zn", "Zn", "Zn", "Y", "Y", "Zn", "Zn", "Si", "Si", "Si", "Si", "Si", "Si", "Si", "Si", "Si", "Si", "Si", "Si", "Si", "Si", "Si", "Si", "Si", "Si", "Si", "Si", "Si", "Si", "Si", "Si", "Si", "Si", "Si", "Si", "Si", "Si", "Si", "Si", "Si", "Si", "Si", "Si", "Si", "Si", "Si", "Si", "Si", "Si", "Si", "Si", "Si", "Si", "Si", "Si", "Si", "Si", "Si", "Si", "Si", "Si", "Si", "Si", "Si", "Si", "Si", "Si", "Si", "Si", "Si", "Si", "Si", "Si", "Si", "Si", "Si", "Si", "Si", "Si", "Si", "Si", "Si", "Si", "Si", "Si", "Si", "Si", "Zn", "Zn", "Y", "Y", "Zn", "Zn", "Zn", "Zn", "Zn", "Zn", "Zn", "Zn", "Zn", "Zn", "Zn", "Zn", "Zn", "Zn", "Zn", "Zn", "Zn", "Zn", "Zn", "Zn", "Zn", "Zn", "Y", "Y", "Zn", "Zn", "Zn", "Zn", "Zn", "Zn", "Zn", "Zn", "Zn", "Zn", "Zn", "Zn"], "cartesian_positions_angstrom": [[-6.528, 2.63, -16.753], [-8.924, 1.828, -16.749], [-1.718, 4.32, -16.697], [-4.114, 3.481, -16.696], [-6.093, -1.531, -15.916], [-9.364, -0.667, -15.9], [-4.439, 0.993, -15.742], [-1.38, 0.129, -15.734], [-8.308, 3.584, -15.059], [-7.157, 0.856, -15.061], [-2.431, 2.673, -14.86], [-3.393, 5.144, -14.842], [-5.336, -0.395, -13.709], [-0.518, 1.53, -13.704], [-5.564, 3.075, -13.636], [-0.237, 4.736, -13.536], [-7.726, -1.134, -13.66], [-2.944, 0.611, -13.409], [-7.706, 2.212, -11.526], [-3.822, 2.147, -11.428], [-2.002, 5.661, -11.419], [-5.792, -1.121, -11.425], [-9.627, -1.084, -11.411], [-1.956, 3.379, -10.654], [-5.794, 3.295, -10.616], [-9.612, 3.336, -10.614], [-7.698, 0.027, -10.603], [-3.907, -0.006, -10.496], [-1.921, 3.347, -8.276], [-5.769, 3.327, -8.25], [-9.615, 3.334, -8.251], [-7.704, -0.002, -8.245], [-3.85, -0.009, -8.172], [-1.915, 1.123, -7.467], [-7.694, -2.222, -7.467], [-3.843, 4.424, -7.455], [-9.62, 1.113, -7.464], [-5.784, 1.106, -7.455], [-7.693, -2.221, -5.104], [-3.846, 4.442, -5.104], [-5.77, 1.11, -5.104], [0.0, 4.442, -5.104], [-1.923, 1.11, -5.104], [-5.77, -1.11, -4.318], [-1.923, 5.552, -4.318], [-3.846, 2.221, -4.318], [-7.693, 2.221, -4.318], [0.0, 2.221, -4.318], [-5.77, -1.11, -1.963], [-1.923, 5.552, -1.963], [-3.846, 2.221, -1.963], [-7.693, 2.221, -1.963], [0.0, 2.221, -1.963], [-3.846, 0.0, -1.178], [0.0, 6.662, -1.178], [-1.923, 3.331, -1.178], [-5.77, 3.331, -1.178], [-7.693, 0.0, -1.178], [-3.846, 0.0, 1.178], [0.0, 6.662, 1.178], [-1.923, 3.331, 1.178], [-5.77, 3.331, 1.178], [-7.693, 0.0, 1.178], [-1.923, 1.11, 1.963], [-7.693, -2.221, 1.963], [0.0, 4.442, 1.963], [-3.846, 4.442, 1.963], [-5.77, 1.11, 1.963], [-1.923, 1.11, 4.318], [-7.693, -2.221, 4.318], [0.0, 4.442, 4.318], [-3.846, 4.442, 4.318], [-5.77, 1.11, 4.318], [0.0, 2.221, 5.104], [-5.77, -1.11, 5.104], [-7.693, 2.221, 5.104], [-1.923, 5.552, 5.104], [-3.846, 2.221, 5.104], [-7.68, 2.226, 7.453], [-3.844, 2.219, 7.463], [-0.005, 2.239, 7.454], [-5.769, -1.108, 7.465], [-1.933, 5.538, 7.466], [-9.614, 3.34, 8.169], [-5.759, 3.335, 8.243], [-3.849, -0.001, 8.249], [-7.694, 0.005, 8.248], [-1.926, 3.314, 8.276], [-9.556, 3.337, 10.492], [-5.767, 3.306, 10.6], [-3.854, -0.002, 10.612], [-7.671, 0.039, 10.611], [-1.891, 3.286, 10.654], [-3.839, 4.418, 11.408], [-1.845, 1.002, 11.412], [-7.673, -2.207, 11.418], [-0.026, 4.518, 11.428], [-5.759, 1.122, 11.523], [-0.913, 6.079, 13.402], [-5.737, 4.477, 13.654], [-3.606, 1.943, 13.524], [-7.895, 0.266, 13.627], [-3.328, 5.146, 13.696], [-8.127, 3.734, 13.699], [-1.41, 4.007, 14.842], [-0.448, 1.536, 14.833], [-6.302, 2.484, 15.046], [-5.151, -0.236, 15.044], [-9.023, 2.352, 15.727], [-2.466, -0.112, 15.721], [-4.1, 4.011, 15.887], [-7.367, -1.787, 15.902], [-9.342, -0.131, 16.682], [-2.122, 2.363, 16.68], [-4.53, 1.519, 16.735], [-6.924, 0.716, 16.739], [-4.947, -0.95, 17.651], [-0.143, 0.697, 17.582], [-1.716, 4.865, 17.579], [-6.5, 3.19, 17.648], [-2.785, 0.68, 18.467], [-7.621, -0.987, 18.466], [-3.841, 3.232, 18.46], [-8.68, 1.557, 18.462], [-0.923, 2.784, 19.818], [-5.731, 1.118, 19.819], [-0.922, 6.116, 19.818], [-5.73, 4.45, 19.819], [-8.136, 3.609, 19.819], [-3.323, 5.29, 19.818], [-7.621, -0.994, 21.179], [-2.782, 0.682, 21.174], [-8.675, 1.555, 21.169], [-3.84, 3.222, 21.172], [-1.701, 4.874, 22.056], [-6.512, 3.188, 21.99], [-0.128, 0.705, 22.057], [-4.958, -0.953, 21.989]]}}, {"contact_face": "(211)", "contact_strains_percent": [3.1, -1.6], "area_angstrom2": 64.1, "formula": "Si80Y5Zn53", "electron_barrier_eV": 0.54, "hole_barrier_eV": 0.58, "interface_energy_J_per_m2": 0.91, "k_mesh": [4, 4, 1], "largest_force_eV_per_angstrom": 0.076, "relaxation_settled": true, "thickest_mixed_layer_angstrom": 0.0, "contact_atoms": 58, "contact_atoms_over_3.6_angstrom_from_the_semiconductors": 41, "structure_from_the_learned_potential": {"lattice_angstrom": [[0.0, 6.662, 0.0], [-9.616, -3.331, 0.0], [-4.649, -3.89, 39.312]], "species": ["Zn", "Y", "Zn", "Zn", "Zn", "Zn", "Zn", "Zn", "Zn", "Zn", "Zn", "Zn", "Zn", "Zn", "Zn", "Zn", "Zn", "Y", "Si", "Si", "Si", "Si", "Si", "Si", "Si", "Si", "Si", "Si", "Si", "Si", "Si", "Si", "Si", "Si", "Si", "Si", "Si", "Si", "Si", "Si", "Si", "Si", "Si", "Si", "Si", "Si", "Si", "Si", "Si", "Si", "Si", "Si", "Si", "Si", "Si", "Si", "Si", "Si", "Si", "Si", "Si", "Si", "Si", "Si", "Si", "Si", "Si", "Si", "Si", "Si", "Si", "Si", "Si", "Si", "Si", "Si", "Si", "Si", "Si", "Si", "Si", "Si", "Si", "Si", "Si", "Si", "Si", "Si", "Si", "Si", "Si", "Si", "Si", "Si", "Si", "Si", "Si", "Si", "Y", "Zn", "Zn", "Zn", "Zn", "Zn", "Zn", "Zn", "Zn", "Zn", "Zn", "Zn", "Zn", "Zn", "Zn", "Zn", "Y", "Zn", "Zn", "Zn", "Zn", "Zn", "Zn", "Zn", "Zn", "Zn", "Zn", "Y", "Zn", "Zn", "Zn", "Zn", "Zn", "Zn", "Zn", "Zn", "Zn", "Zn", "Zn", "Zn"], "cartesian_positions_angstrom": [[-0.16, -0.882, -18.414], [-5.391, 3.079, -16.453], [-5.462, -0.387, -16.525], [-3.178, 0.852, -16.392], [-0.626, 1.238, -16.708], [-1.258, 5.622, -15.874], [-2.174, 3.109, -15.572], [-7.379, 0.384, -15.047], [-3.614, -1.364, -15.03], [-8.202, -2.288, -14.612], [-9.472, -0.373, -13.88], [-5.836, -1.614, -13.88], [-4.898, 0.74, -14.273], [-4.008, 3.025, -13.745], [-6.605, 2.573, -13.704], [-1.781, 4.492, -13.492], [-9.026, 2.085, -13.753], [-1.839, 0.855, -13.402], [-5.779, -1.114, -11.522], [-9.619, -1.072, -11.457], [-3.82, 2.265, -11.409], [-7.678, 2.197, -11.477], [-1.928, 5.481, -11.279], [-3.879, -0.004, -10.652], [-9.589, 3.342, -10.647], [-5.775, 3.351, -10.621], [-7.672, -0.009, -10.655], [-1.899, 3.278, -10.489], [-3.846, 0.011, -8.274], [-5.767, 3.331, -8.254], [-9.606, 3.344, -8.268], [-7.685, -0.002, -8.282], [-1.913, 3.325, -8.166], [-5.769, 1.112, -7.47], [-3.851, 4.452, -7.463], [-9.594, 1.121, -7.464], [-7.686, -2.214, -7.468], [-1.919, 1.094, -7.455], [-7.693, -2.221, -5.104], [-3.846, 4.442, -5.104], [-5.77, 1.11, -5.104], [0.0, 4.442, -5.104], [-1.923, 1.11, -5.104], [-5.77, -1.11, -4.318], [-1.923, 5.552, -4.318], [-3.846, 2.221, -4.318], [-7.693, 2.221, -4.318], [0.0, 2.221, -4.318], [-5.77, -1.11, -1.963], [-1.923, 5.552, -1.963], [-3.846, 2.221, -1.963], [-7.693, 2.221, -1.963], [0.0, 2.221, -1.963], [-3.846, 0.0, -1.178], [0.0, 6.662, -1.178], [-1.923, 3.331, -1.178], [-5.77, 3.331, -1.178], [-7.693, 0.0, -1.178], [-3.846, 0.0, 1.178], [0.0, 6.662, 1.178], [-1.923, 3.331, 1.178], [-5.77, 3.331, 1.178], [-7.693, 0.0, 1.178], [-1.923, 1.11, 1.963], [-7.693, -2.221, 1.963], [0.0, 4.442, 1.963], [-3.846, 4.442, 1.963], [-5.77, 1.11, 1.963], [-1.923, 1.11, 4.318], [-7.693, -2.221, 4.318], [0.0, 4.442, 4.318], [-3.846, 4.442, 4.318], [-5.77, 1.11, 4.318], [0.0, 2.221, 5.104], [-5.77, -1.11, 5.104], [-7.693, 2.221, 5.104], [-1.923, 5.552, 5.104], [-3.846, 2.221, 5.104], [-1.924, 5.565, 7.455], [-5.775, -1.115, 7.463], [-3.866, 2.207, 7.464], [-9.62, -1.122, 7.463], [-7.692, 2.217, 7.471], [-1.939, 3.338, 8.177], [-3.852, -0.018, 8.266], [-5.773, 3.337, 8.27], [-7.7, -0.008, 8.246], [-9.614, 3.32, 8.276], [-1.965, 3.389, 10.506], [-5.79, 3.348, 10.636], [-3.872, -0.025, 10.644], [-7.695, -0.034, 10.611], [-9.581, 3.34, 10.658], [-1.924, 1.18, 11.274], [-5.79, 1.134, 11.408], [-9.643, 1.068, 11.394], [-3.862, 4.398, 11.5], [-7.669, -2.228, 11.54], [-2.012, 5.823, 13.392], [-2.056, 2.193, 13.48], [-4.403, 1.32, 13.699], [-6.84, 0.762, 13.599], [-9.423, 0.31, 13.713], [-8.52, 2.609, 14.17], [-7.494, -1.713, 13.915], [-3.998, 3.733, 13.988], [-5.144, -0.866, 14.535], [-0.183, 1.368, 14.938], [-6.04, 2.72, 15.128], [-1.593, 3.501, 15.552], [-2.436, 1.039, 16.084], [-0.614, 5.792, 16.307], [-3.193, 5.347, 16.432], [-7.975, 3.742, 16.419], [-7.978, 0.3, 16.402], [-5.672, 4.824, 16.799], [-4.975, 0.628, 16.643], [-3.785, 2.992, 16.999], [-0.277, 1.594, 17.692], [-1.442, 3.928, 18.063], [-6.184, 2.56, 17.901], [-1.784, -0.194, 18.679], [-8.798, 2.288, 18.624], [-7.368, -1.813, 18.669], [-6.443, 0.517, 19.355], [-4.29, 4.792, 19.578], [-9.073, -0.243, 19.635], [-3.828, 1.189, 18.796], [-2.116, 2.501, 20.16], [-1.071, 4.788, 20.483], [-9.418, -2.737, 20.555], [-6.879, 3.08, 20.404], [-7.116, -1.147, 21.207], [-2.337, 0.26, 21.304], [-8.115, 1.215, 21.592], [-4.667, -0.256, 22.298], [-3.357, 1.989, 22.965], [-2.795, 4.499, 22.264]]}, "structure_relaxed_in_r2scan": {"lattice_angstrom": [[0.0, 6.662, 0.0], [-9.616, -3.331, 0.0], [-4.671, -3.796, 39.374]], "species": ["Zn", "Y", "Zn", "Zn", "Zn", "Zn", "Zn", "Zn", "Zn", "Zn", "Zn", "Zn", "Zn", "Zn", "Zn", "Zn", "Zn", "Y", "Si", "Si", "Si", "Si", "Si", "Si", "Si", "Si", "Si", "Si", "Si", "Si", "Si", "Si", "Si", "Si", "Si", "Si", "Si", "Si", "Si", "Si", "Si", "Si", "Si", "Si", "Si", "Si", "Si", "Si", "Si", "Si", "Si", "Si", "Si", "Si", "Si", "Si", "Si", "Si", "Si", "Si", "Si", "Si", "Si", "Si", "Si", "Si", "Si", "Si", "Si", "Si", "Si", "Si", "Si", "Si", "Si", "Si", "Si", "Si", "Si", "Si", "Si", "Si", "Si", "Si", "Si", "Si", "Si", "Si", "Si", "Si", "Si", "Si", "Si", "Si", "Si", "Si", "Si", "Si", "Y", "Zn", "Zn", "Zn", "Zn", "Zn", "Zn", "Zn", "Zn", "Zn", "Zn", "Zn", "Zn", "Zn", "Zn", "Zn", "Y", "Zn", "Zn", "Zn", "Zn", "Zn", "Zn", "Zn", "Zn", "Zn", "Zn", "Y", "Zn", "Zn", "Zn", "Zn", "Zn", "Zn", "Zn", "Zn", "Zn", "Zn", "Zn", "Zn"], "cartesian_positions_angstrom": [[-0.099, -0.885, -18.328], [-5.387, 3.048, -16.453], [-5.465, -0.429, -16.54], [-3.186, 0.82, -16.381], [-0.654, 1.176, -16.717], [-1.252, 5.565, -15.829], [-2.151, 3.065, -15.57], [-7.374, 0.334, -15.034], [-3.637, -1.404, -15.048], [-8.216, -2.28, -14.647], [-9.515, -0.365, -13.919], [-5.83, -1.598, -13.858], [-4.9, 0.746, -14.341], [-4.015, 3.014, -13.734], [-6.593, 2.568, -13.707], [-1.839, 4.498, -13.466], [-9.043, 2.093, -13.739], [-1.861, 0.839, -13.409], [-5.777, -1.104, -11.504], [-9.624, -1.048, -11.464], [-3.816, 2.296, -11.394], [-7.674, 2.22, -11.468], [-1.931, 5.506, -11.265], [-3.884, 0.02, -10.646], [-9.586, 3.364, -10.647], [-5.774, 3.37, -10.605], [-7.671, 0.004, -10.653], [-1.896, 3.303, -10.476], [-3.848, 0.023, -8.271], [-5.769, 3.334, -8.243], [-9.609, 3.356, -8.265], [-7.689, 0.01, -8.278], [-1.908, 3.337, -8.153], [-5.77, 1.114, -7.465], [-3.852, 4.461, -7.464], [-9.592, 1.131, -7.46], [-7.687, -2.208, -7.469], [-1.92, 1.101, -7.452], [-7.693, -2.221, -5.104], [-3.846, 4.442, -5.104], [-5.77, 1.11, -5.104], [0.0, 4.442, -5.104], [-1.923, 1.11, -5.104], [-5.77, -1.11, -4.318], [-1.923, 5.552, -4.318], [-3.846, 2.221, -4.318], [-7.693, 2.221, -4.318], [0.0, 2.221, -4.318], [-5.77, -1.11, -1.963], [-1.923, 5.552, -1.963], [-3.846, 2.221, -1.963], [-7.693, 2.221, -1.963], [0.0, 2.221, -1.963], [-3.846, 0.0, -1.178], [0.0, 6.662, -1.178], [-1.923, 3.331, -1.178], [-5.77, 3.331, -1.178], [-7.693, 0.0, -1.178], [-3.846, 0.0, 1.178], [0.0, 6.662, 1.178], [-1.923, 3.331, 1.178], [-5.77, 3.331, 1.178], [-7.693, 0.0, 1.178], [-1.923, 1.11, 1.963], [-7.693, -2.221, 1.963], [0.0, 4.442, 1.963], [-3.846, 4.442, 1.963], [-5.77, 1.11, 1.963], [-1.923, 1.11, 4.318], [-7.693, -2.221, 4.318], [0.0, 4.442, 4.318], [-3.846, 4.442, 4.318], [-5.77, 1.11, 4.318], [0.0, 2.221, 5.104], [-5.77, -1.11, 5.104], [-7.693, 2.221, 5.104], [-1.923, 5.552, 5.104], [-3.846, 2.221, 5.104], [-1.921, 5.556, 7.452], [-5.775, -1.127, 7.461], [-3.87, 2.195, 7.459], [-9.618, -1.136, 7.46], [-7.691, 2.211, 7.466], [-1.943, 3.322, 8.16], [-3.85, -0.034, 8.26], [-5.77, 3.322, 8.268], [-7.701, -0.018, 8.23], [-9.611, 3.305, 8.276], [-1.965, 3.363, 10.489], [-5.785, 3.33, 10.631], [-3.876, -0.049, 10.641], [-7.692, -0.053, 10.583], [-9.567, 3.316, 10.655], [-1.922, 1.15, 11.254], [-5.796, 1.11, 11.394], [-9.642, 1.034, 11.369], [-3.856, 4.373, 11.504], [-7.66, -2.236, 11.524], [-1.974, 5.822, 13.391], [-1.996, 2.16, 13.453], [-4.366, 1.315, 13.718], [-6.818, 0.784, 13.595], [-9.398, 0.299, 13.687], [-8.501, 2.583, 14.224], [-7.459, -1.735, 13.894], [-3.939, 3.727, 14.026], [-5.117, -0.868, 14.554], [-0.135, 1.381, 14.918], [-6.02, 2.734, 15.132], [-1.579, 3.506, 15.539], [-2.436, 1.038, 16.012], [-0.604, 5.8, 16.293], [-3.165, 5.336, 16.402], [-7.974, 3.754, 16.424], [-7.968, 0.303, 16.377], [-5.664, 4.835, 16.814], [-4.952, 0.629, 16.679], [-3.777, 3.002, 17.011], [-0.281, 1.616, 17.668], [-1.462, 3.958, 18.081], [-6.177, 2.574, 17.885], [-1.842, -0.143, 18.679], [-8.786, 2.277, 18.627], [-7.379, -1.796, 18.673], [-6.437, 0.535, 19.376], [-4.299, 4.8, 19.569], [-9.095, -0.228, 19.648], [-3.903, 1.244, 18.885], [-2.156, 2.559, 20.219], [-1.073, 4.834, 20.518], [-9.45, -2.698, 20.594], [-6.87, 3.078, 20.409], [-7.118, -1.124, 21.236], [-2.372, 0.294, 21.354], [-8.157, 1.249, 21.629], [-4.691, -0.245, 22.33], [-3.349, 2.014, 23.091], [-2.836, 4.498, 22.24]]}}], "notes_on_the_results": {"notes": ["the search could add or remove atoms at the chemical potentials given, as if from a reservoir, and the interface energy includes what that gained; had the two crystals been their only source, with pure elements left over, the same cells would give 1.14 J/m², or less if those elements reacted in turn"]}, "run_times": ["structure search with the learned potential PET-MAD, 4 runs (138 to 199 atoms): 625 to 1,061 s each on 16 vCPUs (AMD EPYC).", "r²SCAN relaxation in our DFT code, 4 runs (138 to 199 atoms): 64 to 273 s each on 16 vCPUs (AMD EPYC, Intel Xeon).", "r²SCAN single point in our DFT code (139 atoms): 436 s on 16 vCPUs (AMD EPYC).", "r²SCAN single point in our DFT code (199 atoms): 155 s on 60 vCPUs (AMD EPYC).", "r²SCAN single point in our DFT code, 2 runs (138 atoms): 441 s each on 16 vCPUs (Intel Xeon)."]}